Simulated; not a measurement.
{"formula": "Pb3O4", "space_group": "P4_2/mbc", "property": "the band gap in LAK, TASK, mTASK or HLE17, semilocal stand-ins for a hybrid", "method": {"name": "a meta-GGA made for gaps, starting from the crystal as relaxed in r²SCAN", "program": "VASP 6.6.1", "settings": {"functional": "HLE17"}, "run_in": "HLE17", "in_general": "Each meta-GGA is self-consistent on the ground state's structure and magnetic order, without spin–orbit coupling. Against measured gaps, our mean signed errors for s–p semiconductors and for insulators over 4.5 eV were: TASK +0.1 and −0.5 eV, mTASK +0.4 and +0.5, LAK −0.2 and −2.4, HLE17 −0.3 and −1.7, and r²SCAN −0.6 and −2.5. All were low for oxides with empty d shells, and TASK averaged −0.7 in oxides and fluorides. VASP gives the levels, and our own scripts find the band edges. Any check in GPAW calls Libxc through a wrapper of our own for LAK and HLE17, and makes some of its PAW files afresh.", "caveats": ["HLE17's authors scaled its exchange and correlation empirically, partly to match semiconductors' measured band gaps, and this crystal may have been among those used."]}, "structure": {"cell": {"a": 8.902, "c": 6.631}, "sites": [["Pb", "4d", 0, 0.5, 0.25], ["Pb", "8h", 0.1453, 0.1641, 0], ["O", "8g", 0.3289, 0.8289, 0.25], ["O", "8h", 0.0945, 0.6342, 0]], "relaxed_in": "r²SCAN", "starting_structure": "a measured one from the Crystallography Open Database"}, "values": {"band_gap_in_HLE17_in_eV": 1.63, "excess_of_the_least_direct_gap_over_the_band_gap_in_HLE17_in_eV": 0.05}, "notes_on_the_results": {"notes": ["Band gap in HLE17, by VASP, on the structure that r²SCAN gave: 1.63 eV, indirect, from M to Γ. The least direct gap is 1.68 eV, at Γ.", "Band gap in r²SCAN itself, by our DFT code in the ground state: 1.52 eV, indirect, from M to Γ."]}, "run_times": {"this_calculation": ["VASP, HLE17 ground state and band-edge search (28 atoms, 16 k-points): 24 min on 16 vCPUs (AMD EPYC)."]}}